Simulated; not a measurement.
{"formula": "TiZn5", "space_group": "Immm", "property": "magnetocrystalline anisotropy and orbital moments", "method": {"name": "r²SCAN with spin–orbit coupling, in the projected form, by second variation, summed by tetrahedra", "program": "dft", "known_error": "On 20 ferromagnetic metals in our tests, given their measured structures and orders, it had the measured easy direction for 16 and the anisotropy constant within a factor of two for 10, but another order can reverse its sign. r²SCAN has no unique form for spins that can tilt. On 60 random magnets with small cells, in the DFT code but with smearing, older PAW data and coarser k-meshes, the spin–orbit part in its multicollinear form, which we trust less, differed from the projected form's by a median of 21%, and had the other sign for 6. In the projected form, second variation came within 10% of self-consistent runs for 56 of the 58 of those that had both."}, "notes": ["The anisotropy is for 0 K, and includes the dipolar energy. We haven't tested the orbital moments against measurements.", "The remaining notes are on the crystal's structure and ground state.", "r²SCAN can give a metal moments that are too large, or that the real one lacks, and can choose the wrong order."], "caution": "The crystal's structure or ground state is in some doubt; see the notes after the results.", "structure": {"cell": {"a": 4.147, "b": 5.567, "c": 7.724}, "sites": [["Ti", "2a", 0, 0, 0], ["Zn", "2d", 0.5, 0, 0.5], ["Zn", "8l", 0, 0.2497, 0.3361]], "relaxed_in": "r²SCAN", "starting_structure": "a calculated one from the Alexandria database"}, "values": {"anisotropy_constant_MJ_per_m3": 0.0012, "anisotropy_energy_meV_per_magnetic_atom": 0.0007, "easy_axis": "c", "hard_axis": "[−0.56 1 0]", "direction_is_clear_of_the_k_point_error": false, "orbital_moments_μB": {"spins along c": {"Ti": -0.017}, "spins along [1 0.31 0]": {"Ti": -0.021}}}, "ground_state": {"method": "r²SCAN", "program": "dft", "energy_above_hull_meV_per_atom": 61, "magnetic_order": "antiferromagnetic", "kind_of_order_is_decided_in_this_method": false}, "notes_on_the_results": {"notes": ["In the calculated order, spins are opposed in all of the Ti–Ti pairs at 4.15 Å and in half at 5.19 Å. The real crystal's pattern can be another.", "Spin–orbit coupling is added to the collinear state by second variation. In r²SCAN the spin moments within atomic spheres are Ti ±0.87 μB.", "The easiest direction comes out as c. Spins along [1 0.31 0] cost 0.0007 meV per magnetic atom more, and along [−0.56 1 0], the hardest, 0.0165. The barrier between the first two is K = 0.0012 MJ/m³, to within about 0.0009 from the k-points and how they are summed. K is too near its error, so which direction is easier isn't settled. The order has less symmetry than the crystal, and this is for the domain whose spins are reversed by the shortest step along [1 −1 1] and kept by that along [111].", "In meV per magnetic atom, the energy along [1 0.31 0] less that along c is made of −0.0012 from spin–orbit coupling in second variation with smearing, +0.0004 from removing the smearing and +0.0015 from the dipolar fields between the atoms (without a sample's shape). Half the change in each element's spin–orbit energy is Ti −0.0011, Zn −0.0001. That splits what two elements cause together equally between them, and would add up to the first part if second order were exact.", "Orbital moments are means over a site's atoms, projected on orthogonalised (Löwdin) atomic orbitals, in second variation, and positive where parallel to the atom's spin.", "The dipolar part is summed over the spin density of the run without spin–orbit coupling. It leaves out each atom's field on itself, taking an atom to be all the points that lie nearest to it. With touching spheres as the atoms, it would be +0.0019 meV per magnetic atom, in place of +0.0015.", "In its projected form, r²SCAN sees the spin density only along the direction that is being tested, so a tilt of the spins away from that direction has no exchange field.", "The finest k-mesh has 1,960 points. The directions' energies are summed on it by tetrahedra, which have no smearing but converge more slowly with the k-mesh. The density, the spin and orbital moments and the elements' shares have a Gaussian smearing of 0.1 eV. The PAW data and the cutoff, of 396 eV, are the defaults of the DFT code.", "The remaining notes are on the crystal's structure and ground state.", "Another structure of this formula, one from Alexandria in space group Cmmm, lies 44 meV per atom below the crystal.", "The magnetic order is undecided, since the lowest states are too close to rank with confidence."]}, "run_times": {"this_property": ["r²SCAN single point (12 atoms, 245 k-points, spin-polarised): 10 s on 8 vCPUs (Intel Xeon).", "NumPy and SciPy, dipolar sum over the spin density: 3 s on 8 vCPUs (Intel Xeon).", "r²SCAN single point with force-theorem magnetic anisotropy, continued from the converged state (12 atoms, 245 k-points, 1,960-point k-mesh for the non-self-consistent bands, spin-polarised): 2.8 min on 8 vCPUs (Intel Xeon).", "Together these used 24 vCPU-minutes."]}}